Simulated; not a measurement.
{"formula": "Ba4YFe3O12", "space_group": "P-1", "property": "magnetic ordering temperature, exchange couplings and magnons", "method": {"name": "r²SCAN linear response, with a classical Monte Carlo", "program": "The DFT code and UppASD 6.0.2"}, "notes": ["These values belong to the calculated collinear order, which may well not be the real one, and another order would have others.", "The spins are turned slightly, with all the electrons free to relax, and the energy is mapped on E = −Σ J e·e over pairs of unit vectors, so a positive J favours parallel spins.", "The response leaves out the U with which the crystal was relaxed.", "The model leaves out anisotropy, which can hold a collinear order against a small gain.", "The Curie–Weiss temperature is much rougher than an ordering temperature, and can have the wrong sign where couplings compete.", "A coupling's neighbours are the number of such pairs that an atom of its first site has, on average.", "An element's sites are numbered as they come in the structure.", "The remaining notes are on the crystal's structure and ground state.", "In our tests on oxides, the gap in r²SCAN with a U missed measured ones by 0.5 eV on average, and was about as often too wide as too narrow.", "r²SCAN+U can choose the wrong magnetic order, or give one to a crystal that really has none."], "caution": "Some of these results are doubtful; see the notes after them.", "structure": {"cell": {"a": 5.772, "b": 5.874, "c": 10.045, "alpha": 74.78, "beta": 89.45, "gamma": 60.61}, "sites": [["Ba", "2i", 0.1331, 0.7341, 0.3931], ["Ba", "2i", 0.2936, 0.4172, 0.8506], ["Y", "1a", 0, 0, 0], ["Fe", "1f", 0.5, 0, 0.5], ["Fe", "2i", 0.3938, 0.2045, 0.228], ["O", "2i", 0.177, 0.2074, 0.3784], ["O", "2i", 0.1942, 0.5941, 0.1536], ["O", "2i", 0.2052, 0.1207, 0.128], ["O", "2i", 0.3434, 0.8691, 0.8802], ["O", "2i", 0.3816, 0.2383, 0.6077], ["O", "2i", 0.3898, 0.7885, 0.6267]], "relaxed_in": "r²SCAN+U (U = 2.5 eV on Fe)", "starting_structure": "a guess, made by putting other elements into another crystal's structure, and relaxing or resizing it with learned potentials"}, "values": {"neel_temperature_K": null, "mean_field_temperature_K": null, "curie_weiss_temperature_K": -178, "model_keeps_the_order": false, "magnon_bandwidth_meV": null, "mean_spins_with_what_they_induce_μB": {"Fe1": 2.81, "Fe2": 3.9}, "chief_couplings": [{"pair": "Fe1–Fe2", "distance_Å": 2.62, "neighbours": 2, "spins": "opposed", "J_meV": -27.8}, {"pair": "Fe2–Fe2", "distance_Å": 5.24, "neighbours": 1, "spins": "parallel", "J_meV": -1.2}, {"pair": "Fe2–Fe2", "distance_Å": 5.5, "neighbours": 2, "spins": "half opposed", "J_meV": -3.0}, {"pair": "Fe2–Fe2", "distance_Å": 5.57, "neighbours": 1, "spins": "opposed", "J_meV": -4.2}, {"pair": "Fe2–Fe2", "distance_Å": 5.88, "neighbours": 4, "spins": "half opposed", "J_meV": -0.8}, {"pair": "Fe2–Fe2", "distance_Å": 8.02, "neighbours": 2, "spins": "parallel", "J_meV": 1.3}, {"pair": "Fe2–Fe2", "distance_Å": 8.08, "neighbours": 1, "spins": "parallel", "J_meV": -2.4}]}, "ground_state": {"method": "r²SCAN+U", "program": "dft", "energy_above_hull_meV_per_atom": 9, "magnetic_order": "antiferromagnetic"}, "notes_on_the_results": {"notes": ["In this calculation it is an insulator. The moments on O3 (0.14 μB), O2 (0.23 μB) and O4 (0.13 μB) count as induced, and not as spins. Induced moments are by Hirshfeld's partitioning.", "All of one atom's couplings add up to: Fe1 +58.3, Fe2 +32.9 meV. In such a sum each counts as positive where it favours this order. The model fades them out between 7 and 14 Å, and each sum is of the faded ones, though the chief couplings are given whole. In the model, parallel spins lie 46 meV per spin above this order, with the structure held.", "Cooled in UppASD, the model ends in a spiral or canted state, 1.2 meV per spin below this order. That gain is 5.5% of the cooled state's energy. In that state the Fe2–Fe2 pairs at 5.50 Å that are parallel in this order have a mean cosine of −0.01, and the Fe2–Fe2 pairs at 8.08 Å that are parallel in this order have a mean cosine of −0.99.", "In a classical Monte Carlo (UppASD) the cooled state orders at 48 K, against 173 K in mean field. Since that state isn't the collinear order that was calculated, neither of its temperatures is given as a value. Couplings from small turns may not hold so far from the calculated order, so they suggest only that turning some spins would lower it.", "The response is on a k-mesh of 54 points, with a smearing of 0.05 eV.", "With the same couplings, quantum spins that all had one S would have mean-field and Curie–Weiss temperatures (S + 1)/S times as large as these classical ones. But the model's moments differ in size, and if the real spins do too, no such factor holds.", "For Cr, Mn, Fe and Ni, r²SCAN's couplings are usually too strong (judging by Alaei et al., arXiv:2504.15764). Classical spins order too low, which partly hides that in the temperature.", "The remaining notes are on the crystal's structure and ground state.", "The crystal's relaxation began in space group R-3m with 20 atoms in the primitive cell, and didn't keep that symmetry.", "In rougher runs, whose k-points may differ, another magnetic order lies only 1.7 meV per Fe above the one that is given, and has a gap in r²SCAN+U that is about 0.4 eV wider."]}, "run_times": {"this_property": ["r²SCAN single point (40 atoms, 36 k-points, spin-polarised, light settings): 59 s on 16 vCPUs (AMD EPYC).", "r²SCAN single point with exchange couplings (40 atoms, 54 k-points, spin-polarised): 13 min on 16 vCPUs (Intel Xeon).", "UppASD, classical Heisenberg Monte Carlo temperature scan with the model's ground state (6 spins and 360 couplings per cell, supercells of some thousands of spins): 15 min on 2 vCPUs (AMD EPYC).", "Together these used 4.2 vCPU-hours."]}}